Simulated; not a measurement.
{"formula": "Na3LiWO5", "space_group": "P-1", "property": "electronic permittivity and Born charges", "method": {"name": "HSE06 perturbation theory, with the ions held, on the structure from r²SCAN", "program": "dft", "known_error": "In our tests of HSE06 on 19 crystals without moments, the electronic permittivity was typically 2% from the measured one, and at worst 35% too low."}, "notes": ["The indices and the reflectance, at normal incidence, hold well below the gap and above the vibrations, and the polarisability is by Clausius and Mossotti's relation. A single permittivity is a mean over directions, and the single index and the reflectance follow from the mean electronic permittivity. The principal indices are listed lowest first, and the birefringence is their spread.", "Tensors have x along a and y in the plane of a and b, and a Born tensor is that of the atom at its site's listed position, with a row for each direction of the field. An element's sites are numbered in the structure's order.", "The structure's stability wasn't tested in HSE06.", "The values leave out spin–orbit coupling.", "The remaining notes are on the crystal's structure and ground state.", "In a wide-gap oxide of Ti, V, Nb, Ta, Mo or W, the gap in r²SCAN is typically 0 to 15% below the measured edge of absorption, by our tests."], "values": {"electronic_permittivity": 3.09, "refractive_index": 1.76, "principal_refractive_indices": [1.711, 1.773, 1.788], "birefringence": 0.077, "reflectance_below_the_gap": 0.075, "electronic_polarisability_Å3_per_formula_unit": 11.1, "electronic_permittivity_tensor": [[2.96, -0.02, -0.08], [-0.02, 3.19, -0.01], [-0.08, -0.01, 3.11]], "born_charges_e": [{"site": "Na1", "mean": 1.09, "tensor": [[1.4, -0.12, 0.14], [-0.17, 1.05, 0.03], [-0.05, 0.02, 0.82]]}, {"site": "Na2", "mean": 1.17, "tensor": [[1.13, -0.11, -0.14], [-0.11, 1.2, -0.18], [-0.11, -0.21, 1.18]]}, {"site": "Na3", "mean": 1.06, "tensor": [[1.18, 0.02, -0.04], [-0.02, 0.78, 0.16], [0.05, 0.25, 1.21]]}, {"site": "Li", "mean": 1.01, "tensor": [[0.65, 0.28, 0.09], [0.38, 1.46, 0.17], [0.13, 0.07, 0.93]]}, {"site": "W", "mean": 5.69, "tensor": [[5.06, -0.08, -0.45], [-0.08, 6.13, -0.14], [-0.46, -0.14, 5.87]]}, {"site": "O1", "mean": -1.95, "tensor": [[-2.68, -0.82, 0.54], [-0.91, -1.89, 0.18], [0.53, 0.26, -1.29]]}, {"site": "O2", "mean": -2.02, "tensor": [[-1.6, 0.66, 0.37], [0.68, -2.84, -0.45], [0.41, -0.58, -1.62]]}, {"site": "O3", "mean": -2.03, "tensor": [[-1.54, 0.56, 0.19], [0.62, -3.05, -0.62], [0.24, -0.47, -1.52]]}, {"site": "O4", "mean": -2.14, "tensor": [[-2.04, -0.49, 0.16], [-0.54, -1.73, 0.66], [0.27, 0.64, -2.64]]}, {"site": "O5", "mean": -1.87, "tensor": [[-1.56, 0.11, -0.84], [0.14, -1.11, 0.19], [-1.02, 0.14, -2.94]]}]}, "structure": {"cell": {"a": 5.612, "b": 5.996, "c": 7.48, "alpha": 76.5, "beta": 71.82, "gamma": 73.55}, "sites": [["Na", "2i", 0.019, 0.2466, 0.4896], ["Na", "2i", 0.174, 0.0541, 0.1143], ["Na", "2i", 0.2009, 0.5477, 0.0995], ["Li", "2i", 0.3901, 0.8574, 0.6556], ["W", "2i", 0.4007, 0.3392, 0.7077], ["O", "2i", 0.1472, 0.1676, 0.772], ["O", "2i", 0.1518, 0.6201, 0.7749], ["O", "2i", 0.3455, 0.9202, 0.3931], ["O", "2i", 0.3492, 0.4496, 0.4236], ["O", "2i", 0.4879, 0.2686, 0.9325]], "relaxed_in": "r²SCAN", "starting_structure": "a calculated one from the Materials Project"}, "ground_state": {"method": "r²SCAN", "program": "dft", "energy_above_hull_meV_per_atom": 0, "magnetic_order": "none"}, "run_times": {"this_property": ["HSE06 single point (20 atoms, 12 k-points): 11 s on 16 vCPUs (AMD EPYC).", "HSE06 DFPT permittivity and Born charges with their ground state (20 atoms, 12 k-points, further k-points of its own for the field's response): 70 s on 16 vCPUs (AMD EPYC).", "Together these used 22 vCPU-minutes."]}}